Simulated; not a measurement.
{"formula": "Cr2B", "space_group": "Fddd", "property": "shifts of the vibrations at Γ with pressure", "method": {"name": "harmonic modes at Γ, from force constants by displacements in r²SCAN, in cells with 2% less and more volume, with the shape and atoms relaxed, in the same magnetic order", "program": "The DFT code, with our own scripts for the modes and their slopes", "known_error": "In our only test on a metal, Sb, the slope was nearly twice the measured one, while in 14 insulators without moments, half of 62 measured slopes, all under 10 cm⁻¹ per GPa, were met within 0.4."}, "notes": ["A Grüneisen parameter is −d ln ν/d ln V, and a slope is that times the frequency over the bulk modulus, both at zero pressure and 0 K.", "A line whose frequency is imaginary or zero is given no shift.", "The magnetic order lowers the symmetry, and so splits some lines. Their means are given.", "A negative frequency is an imaginary one.", "The k-points can move a metal's low modes far: in our tests a denser mesh raised one by half in one metal, and made a large imaginary one real in another.", "The remaining notes are on the crystal's structure and ground state.", "r²SCAN puts the magnetic metals Cr, Fe and Co too low in energy beside many of their compounds, so one that has been made can seem unstable, most of all where that element is among its competing phases.", "r²SCAN can give a metal moments that are too large, or that the real one lacks, and can choose the wrong order."], "caution": "Some of these results are doubtful; see the notes after them.", "values": {"highest_mode_slope_cm-1_per_GPa": null, "highest_mode_gruneisen_parameter": null, "least_gruneisen_parameter_of_modes_from_50_cm-1": null, "modes": null, "bulk_modulus_GPa": 125, "percent_change_of_axes_for_1_percent_of_volume": {"a": 0.37, "b": 0.3, "c": 0.33}}, "structure": {"origin_choice": 2, "cell": {"a": 4.228, "b": 7.338, "c": 14.582}, "sites": [["Cr", "16f", 0.125, 0.2908, 0.125], ["Cr", "16g", 0.125, 0.125, 0.5412], ["B", "16g", 0.125, 0.125, 0.2505]], "relaxed_in": "r²SCAN", "starting_structure": "a calculated one from the Materials Project"}, "ground_state": {"method": "r²SCAN", "program": "dft", "energy_above_hull_meV_per_atom": 58, "magnetic_order": "antiferromagnetic"}, "notes_on_the_results": {"notes": ["The lines at 214, 226, 238, 257 and 308 cm⁻¹ move too unevenly on the two sides to have a single slope. Squeezing and stretching give Grüneisen parameters of −11.79 and −3.71 at 214 cm⁻¹; −0.18 and 0.80 at 226 cm⁻¹; 0.03 and −0.91 at 238 cm⁻¹; −5.84 and −1.41 at 257 cm⁻¹; −2.01 and 0.12 at 308 cm⁻¹. Any other figure for such a line is the mean of the two sides', and counts as no value.", "If it's really a metal, free electrons largely hide the infrared lines.", "An imaginary frequency means that in r²SCAN the crystal would distort along that vibration. Moving the atoms along the vibration at 74i cm⁻¹ would lower the space group to C2/c.", "No shift counts as a value, since the structure is unstable as calculated.", "Its harmonic spectrum, by frozen waves, has a mode of 66i cm⁻¹ at Γ, so the crystal may distort at 0 K, and all of this is for the undistorted structure. r²SCAN can invent an imaginary mode in a magnetic metal: in our test it gave a stable ferromagnet (hcp Co) a large one, in two programs. In those waves only one wavevector has an imaginary mode, as in that test, so it may well be invented, and no frequency here counts as a value.", "The remaining notes are on the crystal's structure and ground state.", "In its magnetic order, a distortion shifts atoms by up to 0.02 Å, which is averaged out in the structure that is given."]}, "run_times": {"this_property": ["r²SCAN relaxation in a fixed cell, 6 runs (12 atoms, 768 k-points, spin-polarised): from 64 s (1 step) to 3.3 min (5 steps) on 16 vCPUs (AMD EPYC), summing to 12 min.", "r²SCAN finite-difference Γ-point phonons with their ground state, 3 runs (12 atoms, 768 k-points, spin-polarised): 66 min to 1.8 h each on 16 vCPUs, summing to 4.4 h.", "Together these used 74 vCPU-hours."]}}